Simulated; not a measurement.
{"formula": "CuInCr4S8", "space_group": "F-43m", "property": "core-level binding energy in X-ray photoemission", "of": {"line": "Cr 2p3/2"}, "method": {"name": "HSE06 without the valence electrons' spin–orbit coupling, with a core electron taken out of one atom in a supercell of 56 atoms, and the valence electrons relaxed (ΔSCF)", "program": "dft", "known_error": "In our tests without moments, this calculation in HSE06 put 15 measured lines of elements past Ti too low by 0.4 to 2.8 eV, so only differences between one element's crystals should be set against measurements."}, "notes": ["The spins were started in the crystal's antiferromagnetic order. The calculated moment on Cr, if it is real, would split the line into a multiplet. The hole's spin is lined up with it in the cheaper way, and only that one energy is given. Whether the hole leaves its atom in the same spin state isn't checked.", "Counted from the valence band's top, an energy tells as much of that top as of the atom's charge, and a spectrum that is counted from the Fermi level would lie higher.", "The energies are the calculation's own, with no measured line to set their scale. In the supercell, the DFT code's search for a lower state of the electrons was off. Satellites, vibrations and surfaces are left out.", "The remaining notes are on the crystal's structure and ground state.", "r²SCAN can choose the wrong magnetic order, or give one to a crystal that really has none."], "caution": "The crystal's structure or ground state is in some doubt; see the notes after the results.", "structure": {"cell": {"a": 10.073}, "sites": [["Cu", "4a", 0, 0, 0], ["In", "4c", 0.25, 0.25, 0.25], ["Cr", "16e", 0.6304, 0.6304, 0.6304], ["S", "16e", 0.3897, 0.3897, 0.3897], ["S", "16e", 0.8676, 0.8676, 0.8676]], "relaxed_in": "r²SCAN", "starting_structure": "a calculated one from the Materials Cloud three-dimensional crystals database, as copied in the data set Massive Atomic Diversity"}, "values": {"binding_energy_from_the_valence_band_top_eV": 572.8, "counted_from": "the valence band's top"}, "ground_state": {"method": "r²SCAN", "program": "dft", "energy_above_hull_meV_per_atom": 0, "magnetic_order": "antiferromagnetic"}, "notes_on_the_results": {"notes": ["The same calculation in plain r²SCAN gives 576.56 eV. Part of that difference is the core's own, and alike in all of the element's crystals.", "The hole leaves the supercell charged. The DFT code adds 0.19 eV for its periodic images, with the electrons' permittivity of 10.5 to 10.8 that it gives in PBEsol+U.", "The remaining notes are on the crystal's structure and ground state.", "In its magnetic order, a distortion strains the crystal by up to 0.3% and shifts atoms by up to 0.01 Å, which is averaged out in the structure that is given.", "Without a U, the gap in r²SCAN of a compound with moments on an open d shell can be several times too narrow."]}, "run_times": {"this_property": ["HSE06 single point (28 atoms, 18 k-points, spin-polarised): 45 s on 16 vCPUs (AMD EPYC).", "PBEsol+U DFPT permittivity and Born charges with their ground state (28 atoms, 64 k-points, further k-points of its own for the field's response, spin-polarised): 78 s on 16 vCPUs (AMD EPYC).", "pydefect, image-charge correction: 2 s on 4 vCPUs (Intel Xeon).", "HSE06 ΔSCF core-level binding energy from a ground state and a core-hole run (56 atoms, 9 k-points, spin-polarised): 47 min on 32 vCPUs (Intel Xeon).", "r²SCAN single point (28 atoms, 18 k-points, spin-polarised): 23 s on 4 vCPUs (AMD EPYC).", "r²SCAN ΔSCF core-level binding energy from a ground state and a core-hole run (56 atoms, 9 k-points, spin-polarised): 3.9 min on 16 vCPUs (Intel Xeon).", "Together these used 27 vCPU-hours."]}}